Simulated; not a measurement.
{"formula": "FeF2", "space_group": "P4_2/mnm", "property": "relaxed structure and ground state", "method": {"name": "vdW-DF2", "program": "VASP 6.6.1", "in_general": "The crystal is relaxed with density functional theory in VASP, a plane-wave PAW code, using vdW-DF2, a nonlocal van der Waals functional, with spin. DFT starts from a learned potential's guess (PET-MAD or PET-OMat) where that lies near the starting structure, and from the starting structure too where the guess goes far. A few collinear magnetic orders are tried wherever a moment survives, and the relaxation keeps the starting symmetry unless such an order lowers it. All this is at 0 K, for perfectly ordered crystals, without zero-point energy, spin–orbit coupling or a Hubbard U. VASP gives the energies, forces and stresses, and our own optimiser moves the atoms and the cell, with the stress corrected for the finite cutoff.", "caveats": ["This functional's exchange is a GGA's, which makes a magnetic insulator's gap far too narrow, or closes it. In our test rev-vdW-DF2 gave NiCl₂ 1.0 eV, where HSE06 gave 4.2."]}, "notes": ["This functional's exchange is a GGA's, which makes a magnetic insulator's gap far too narrow, or closes it. In our test rev-vdW-DF2 gave NiCl₂ 1.0 eV, where HSE06 gave 4.2."], "structure": {"cell": {"a": 4.772, "c": 3.413}, "sites": [["Fe", "2a", 0, 0, 0], ["F", "4f", 0.2978, 0.2978, 0]], "relaxed_in": "vdW-DF2", "starting_structure": "a measured one from the Crystallography Open Database", "before_relaxation": {"space_group": "P4_2/mnm", "cell": {"a": 4.695, "c": 3.31}, "sites": [["Fe", "2a", 0, 0, 0], ["F", "4f", 0.301, 0.301, 0]]}}, "values": {"volume_Å3_per_atom": 12.95, "density_g_per_cm3": 4.01, "formation_energy_eV_per_atom": -2.292, "band_gap_eV": 0.58, "least_direct_gap_eV": 0.58, "magnetic_order": "antiferromagnetic", "net_spin_moment_μB_per_formula_unit": 0.0, "largest_atomic_spin_moment_μB": 3.32}, "measured": ["Measured at an unlisted temperature: a = 4.695 Å and c = 3.310 Å (Baur and Khan, Acta Crystallographica B, 1971; COD 9007536). The relaxed volume is 6.5% larger. In the measured cell, the relaxed fractional coordinates put every atom within 0.03 Å of its measured place."], "notes_on_the_results": {"notes": ["Relaxed FeF₂: space group P4_2/mnm, 6 atoms in the primitive cell, 12.95 Å³ per atom, 4.01 g/cm³", "Neighbours: Fe has 6 F (2 at 2.01 and 4 at 2.18 Å) [FeF₆ octahedron, angles 77 to 103°]. F has 3 Fe (1 at 2.01 and 2 at 2.18 Å). The shortest Fe–Fe distance is 3.41 Å.", "Formation energy: −2.292 eV per atom, from ferromagnetic bcc Fe (space group Im-3m) and F₂ molecules.", "Magnetism: antiferromagnetic, with no net moment. Spins are parallel out to 3.41 Å, and opposed in all of the Fe–Fe pairs at 3.78 Å and in none at 4.77 Å. The spins form alternating (100) layers, 2.4 Å apart. The moments within atomic spheres, whose radii are about 0.4 of each atom's shortest bond and so grow with it, are Fe ±3.32 μB.", "This is the lowest state found from nine collinear starts. On the structure relaxed from parallel spins, rougher runs with fewer k-points give the states these energies in meV per Fe, by the share of Fe–Fe pairs that are opposed: this order (none at 3.44 Å, all at 3.79 Å and none at 4.78 Å), −52; all at 3.44 Å, half at 3.79 Å and all at 4.78 Å, −29; all at 3.44 Å, half at 3.79 Å and half at 4.78 Å, −28; half at 3.44 Å, half at 3.79 Å and half at 4.78 Å, −27; parallel, 0. With each relaxed and with the full k-points, this state lies 54 meV per Fe below parallel spins. The list leaves out further states, from −27 up.", "Band gap (vdW-DF2): 0.58 eV, direct, at A. The valence bands are as high at a point near k = (0.5, 0.5, 0.39), to within 0.01 eV. Here k is in the reciprocal axes of the conventional cell."]}, "run_times": {"this_calculation": ["VASP, vdW-DF2 single point, 13 runs: from 32 s (6 atoms, 54 k-points, spin-polarised, light settings) to 1.8 min (12 atoms, 64 k-points, spin-polarised, light settings) on 16 vCPUs, summing to 13 min.", "VASP, vdW-DF2 single point (24 atoms, 32 k-points, spin-polarised, light settings): 5.3 min on 32 vCPUs (Intel Xeon).", "The learned potential PET-OMat, finite-difference Hessian to precondition DFT's relaxation, 2 runs (6 atoms): 7 to 9 s each on 4 vCPUs (AMD EPYC).", "VASP, vdW-DF2 relaxation, 2 runs (6 atoms, 175 k-points, spin-polarised): 1.9 min (3 steps) and 2.3 min (4 steps) on 16 vCPUs.", "VASP, vdW-DF2 single point with band energies (6 atoms, 250 k-points, bands at 307 k-points, spin-polarised): 3.1 min on 16 vCPUs (AMD EPYC).", "Together these used 8.2 vCPU-hours."]}}